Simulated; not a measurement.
{"formula": "Li2Mn(SO4)2·2H2O", "space_group": "P2_1/c", "property": "band gap", "method": {"name": "HSE06, without phonons or spin–orbit coupling", "program": "dft"}, "notes": ["Whether the gap is direct is judged in the zone of the magnetic cell, which is twice as large as the crystal's primitive cell and folds its bands.", "Excitations within a partly filled d shell can absorb light far below this gap.", "The remaining notes are on the crystal's structure and ground state.", "r²SCAN+U+rVV10 can choose the wrong magnetic order, or give one to a crystal that really has none."], "structure": {"cell": {"a": 5.316, "b": 13.074, "c": 5.467, "beta": 97.61}, "sites": [["Li", "4e", 0.3449, 0.1157, 0.6799], ["Mn", "2a", 0, 0, 0], ["H", "4e", 0.1193, 0.2029, 0.9928], ["H", "4e", 0.3529, 0.1518, 0.1497], ["S", "4e", 0.2311, 0.6153, 0.0194], ["O", "4e", -0.0094, 0.672, 0.9958], ["O", "4e", 0.2236, 0.1407, 0.0044], ["O", "4e", 0.2237, 0.5313, 0.2025], ["O", "4e", 0.273, 0.5694, 0.7773], ["O", "4e", 0.4532, 0.6811, 0.0936]], "relaxed_in": "r²SCAN+U+rVV10 (U = 1.7 eV on Mn)", "starting_structure": "a calculated one from the Alexandria database"}, "values": {"band_gap_eV": 6.16, "gap_type": "indirect, but nearly direct", "least_direct_gap_eV": 6.17, "sizes_of_the_largest_moments_within_atomic_spheres_μB": {"Mn": 4.29}}, "ground_state": {"method": "r²SCAN+U+rVV10", "program": "dft", "energy_above_hull_meV_per_atom": 9, "band_gap_eV": 4.94, "magnetic_order": "antiferromagnetic"}, "notes_on_the_results": {"on_the_method": {"known_error": "We have no test on such salts of divalent manganese, and in our tests on ten ionic halides without moments, to which it gave 4 to 6 eV, HSE06 was 1.1 to 2.6 eV narrower than the measured band gap."}}, "run_times": {"this_property": ["HSE06 single point with band energies (76 atoms, 8 k-points, bands at 4 k-points, spin-polarised): 2.3 min on 32 vCPUs (Intel Xeon)."]}}